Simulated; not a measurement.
{"formula": "Zr3Zn3N", "space_group": "Fd-3m", "property": "electron–phonon coupling and superconductivity", "method": {"name": "An attempt at harmonic phonons and their coupling to the electrons by linear response in r²SCAN, without spin–orbit coupling, and then at the isotropic Eliashberg equations, with an assumed μ* of 0.13, the conventional value (arXiv:cond-mat/9604124), which we take at the phonons' root mean square energy", "program": "dft"}, "notes": ["The DFT code relaxed the crystal again in r²SCAN, where its volume is the same. Linear response gave its harmonic phonons and their coupling to the electrons, on a mesh that stands for a supercell 12 Å wide. The electrons' smearing of 0.4 eV, with which the phonons were calculated, can hide a weak charge-density wave. For the sums over the Fermi surface, the phonons and their coupling were interpolated onto a much denser mesh."], "caution": "Some of these results are doubtful; see the notes after them.", "values": {"electron_phonon_coupling_lambda": null, "superconducting_temperature_K": null}, "structure": {"origin_choice": 2, "cell": {"a": 12.081}, "sites": [["Zr", "48f", 0.4377, 0.125, 0.125], ["Zn", "16c", 0, 0, 0], ["Zn", "32e", 0.2051, 0.2051, 0.2051], ["N", "16d", 0.5, 0.5, 0.5]], "relaxed_in": "r²SCAN", "starting_structure": "a calculated one from the Materials Project"}, "ground_state": {"method": "r²SCAN", "program": "dft", "energy_above_hull_meV_per_atom": 0, "magnetic_order": "none"}, "notes_on_the_results": {"notes": ["No value is given. Its Fermi surface has features that are too fine for the mesh. There were 2 runs, in which the phonons' mesh, the k-points and the Fermi surface's mesh stood for supercells of the following widths. At 12, 36 and 97 Å, the Fermi surface wasn't well resolved, and λ was 0.43. At 12, 36 and 145 Å, the Fermi surface wasn't well resolved, and λ was 0.40. No larger mesh was tried, by our limits on a calculation's memory and time.", "The run's numbers follow all the same. They may be far off.", "Coupling: λ = 0.40, with 0.43 states per eV per atom at r²SCAN's Fermi level. The density of states is averaged over much less than 0.1 eV, and a mean over that range differs from it. The phonons that couple have a logarithmic mean of 20.0 meV and a root mean square of 26.0 meV, so λ⟨ω²⟩ = 269 meV². That product goes inversely as the mass of the atoms that move, so it weighs light atoms most, and compares the strength of scattering only between crystals of like masses. The highest phonon is 66.2 meV.", "Phonons under 18.9 meV give half of λ. By wavevector, the 41% of the zone that couples most strongly gives half. The three lowest of the 84 branches give 5%. By the atoms that move, Zr gives 0.21, Zn gives 0.15 and N gives 0.04.", "Transition: the isotropic Eliashberg equations give 0.36 K with an assumed repulsion of μ* = 0.13 at the phonons' root mean square energy, 0.85 K with 0.10 and 0.12 K with 0.16. McMillan's formula gives 0.41 K, and Allen and Dynes's 0.41 K.", "The anisotropic equations, which let the gap vary over the Fermi surface as it can in a clean crystal, and follow the density of states away from the Fermi level, give 0.39 K. At a quarter of that temperature, the middle 90% of the states at the Fermi level have gaps of 0.054 to 0.062 meV, a spread of 15% of their mean. With a transition under 1 K, that spread is unsure, and isn't among the values.", "The coupling makes the electrons 1 + λ = 1.40 times as heavy, and with that their heat capacity over the temperature is γ = 9.88 mJ/(mol K²) per formula unit. The bands alone give a plasma energy of E = 1.9 eV and a Fermi speed of v = 0.23 × 10⁶ m/s, in the mean over directions. Without defects, the London penetration depth is then ħc√(1 + λ)/E = 120 nm. Mitrović's fit gives a superconducting gap of Δ = 0.0549 meV for the isotropic transition, and so a coherence length of ħv/(πΔ(1 + λ)) = 629 nm.", "With an eighth of the points on the mesh for the Fermi surface, λ comes out 30% higher, and the transition 1.4 K higher. That is usually mostly the coarser mesh's own error, and no error bar. The full mesh's density of states is within 3% of the converged one. These numbers are from the run at 12, 36 and 145 Å. At q = (0.5, 0.5, 0.5) in the reciprocal axes of the cell that is given, where a distortion would double the primitive cell, the phonons are merely interpolated, so an instability there could be missed."], "on_the_method": {"known_error": "In our tests on 39 superconductors it gave 0.3 to 5.5 times the measured transition temperature, and typically 1.3 times, on 20 its λ was typically 1.5 times the value inferred from experiment, and a few metals that hardly superconduct, or don't, got transitions of up to 12 K. Those runs had passed the checks that this one failed."}}, "run_times": {"this_property": ["r²SCAN single point (28 atoms, 3×3×3 k-mesh): 9 s on 4 vCPUs (AMD EPYC).", "r²SCAN single point (28 atoms, 6×6×6 k-mesh): 10 s on 16 vCPUs (AMD EPYC).", "r²SCAN relaxation (28 atoms, 5×5×5 k-mesh, 2 steps): 11 s on 16 vCPUs (AMD EPYC).", "r²SCAN DFPT electron–phonon coupling with its ground state, Boltzmann resistivity and Eliashberg equations, 2 runs (28 atoms, 108 k-points, 4-point q-mesh): 14 h (2,048-point fine k- and q-mesh) and 17 h (6,912-point fine k- and q-mesh) on 60 vCPUs (Intel Xeon).", "Together these used 1858 vCPU-hours.", "Of these, the runs added for the Boltzmann equation for a metal (methods run: r²SCAN, r²SCAN DFPT) used 839 vCPU-hours.", "Of these, the runs added for Eliashberg theory (methods run: r²SCAN DFPT) used 1019 vCPU-hours.", "A calculation may also rest on runs that weren't added for it."]}}